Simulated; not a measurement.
{"formula": "CoTi4Te8", "space_group": "C2/m", "property": "relaxed structure and formation energy", "method": {"name": "r²SCAN+rVV10", "program": "dft"}, "notes": ["A learned potential took the relaxation's first steps, and DFT finished it. No distortion of lower symmetry was looked for, except any that an order of spins or orbitals brings, so the crystal may be unstable against one.", "The values with spin–orbit coupling rest on a further run, with no atom moved and the spins started along c. All the others leave it out.", "The hull is built from a list of measured and predicted phases of these elements, in the same method. Most of those were relaxed by a learned potential and then loosely by DFT, which in a few left the potential's cell as it was.", "In our tests the cohesive energies of 22 transition metals missed by 0.4 eV per atom on average, and a compound carries its elements' errors in proportion.", "The states at the Fermi level are averaged over about 0.1 eV.", "A label such as Ti1 counts that element's sites, in the structure's order.", "Our list of phases has no other structure of this formula, so none was compared.", "r²SCAN+rVV10 can give a metal moments that are too large, or that the real one lacks, and can choose the wrong order.", "r²SCAN puts the magnetic metals Cr, Fe and Co too low in energy beside many of their compounds, so this crystal's energy above the hull may be too high."], "structure": {"cell": {"a": 12.72, "b": 7.652, "c": 9.163, "beta": 133.76}, "sites": [["Co", "2a", 0, 0, 0], ["Ti", "4h", 0, 0.2633, 0.5], ["Ti", "4i", 0.2515, 0, 0.0085], ["Te", "4i", 0.0447, 0, 0.3352], ["Te", "4i", 0.4495, 0, 0.6689], ["Te", "8j", 0.2023, 0.2531, 0.169]], "relaxed_in": "r²SCAN+rVV10", "before_relaxation": {"source": "a guess, made by putting other elements into another crystal's structure, and relaxing or resizing it with learned potentials", "space_group": "C2/m", "cell": {"a": 12.845, "b": 7.741, "c": 9.252, "beta": 133.71}, "sites": [["Co", "2a", 0, 0, 0], ["Ti", "4h", 0, 0.263, 0.5], ["Ti", "4i", 0.2517, 0, 0.0096], ["Te", "4i", 0.0415, 0, 0.3335], ["Te", "4i", 0.4523, 0, 0.6688], ["Te", "8j", 0.2035, 0.2524, 0.1684]]}}, "values": {"formation_energy_eV_per_atom": -0.738, "energy_above_hull_meV_per_atom": 28, "cohesive_energy_eV_per_atom": 4.18, "band_gap_eV": 0.0, "states_at_fermi_level_per_eV_per_atom": 0.47, "unenhanced_sommerfeld_coefficient_mJ_per_K2_per_mol_of_atoms": 1.1, "density_g_per_cm3": 6.55, "volume_Å3_per_atom": 24.78, "magnetic_order": "ferromagnetic", "kind_of_order_is_decided_in_this_method": true, "net_moment_μB_per_formula_unit": 1.73, "formation_energy_with_spin_orbit_eV_per_atom": -0.734, "band_gap_with_spin_orbit_eV": 0.0, "states_at_fermi_level_with_spin_orbit_per_eV_per_atom": 0.47, "dimensions_of_bonding": 3, "is_polar": false, "nearest_neighbours_Å": {"Co–Te": 2.69, "Ti–Te": 2.73}, "neighbours": {"Co": "6 Te (4 at 2.69 and 2 at 2.71 Å) and 2 Ti at 3.15 Å [CoTe₆ octahedron]", "Ti1": "6 Te (2 at 2.73, 2 at 2.77 and 2 at 2.80 Å) [TiTe₆ octahedron, angles 86 to 97°]", "Ti2": "6 Te at 2.75 to 2.81 Å and 1 Co at 3.15 Å [TiTe₆ octahedron, angles 85 to 95°]", "Te1": "1 Co at 2.71 Å and 3 Ti (1 at 2.78 and 2 at 2.80 Å)", "Te2": "3 Ti (2 at 2.73 and 1 at 2.77 Å)", "Te3": "1 Co at 2.69 Å and 3 Ti (1 at 2.75, 1 at 2.77 and 1 at 2.81 Å)"}, "shortest_distances_of_other_pairs_Å": {"Ti–Ti": 3.62}, "lowest_mixture_of_other_formulas": [{"formula": "TiTe2", "space_group": "P-3m1", "share_of_atoms": 0.923, "formation_energy_eV_per_atom": -0.83, "structure_is_from": "the Materials Project"}, {"formula": "Co", "share_of_atoms": 0.077}], "energy_above_that_mixture_meV_per_atom": 28}, "notes_on_the_results": {"notes": ["Through its 6 Te, Co shares faces with 2 Ti, and corners with 12 Ti. Through its 6 Te, Ti1 shares edges with 6 Ti, and corners with 4 Co. Through its 6 Te, Ti2 shares a face with 1 Co, edges with 6 Ti, and corners with 2 Co.", "The formation energy is relative to ferromagnetic fcc Co (lower in r²SCAN+rVV10 than its usual form), ω-Ti (lower in r²SCAN+rVV10 than its usual form) and trigonal Te.", "The relaxed crystal is itself among the listed phases, one built by analogy with a form of CoTi₄S₈."], "on_the_method": {"known_error": "On compounds with a large volume per atom in our tests, it missed measured formation enthalpies by 0.06 eV per atom and volumes by 1.7% on average. Its competing phases and elements may have used any of our builds. Put on one zero, their energies agreed within 0.13 meV per atom in nine of ten, but about one magnetic run in fifty ended in another state."}}, "run_times": {"relaxation_and_ground_state": ["The learned potential PET-OMat, first guess at the structure, which DFT may not use (13 atoms): 9 s on 4 vCPUs (AMD EPYC).", "r²SCAN+rVV10 single point (13 atoms, 3×3×3 k-mesh, spin-polarised): 24 s on 4 vCPUs (AMD EPYC).", "r²SCAN+rVV10 single point, 22 runs: from 10 s (13 atoms, 135 k-points, light settings) to 3.5 min (52 atoms, 64 k-points, spin-polarised, light settings) on 16 vCPUs, summing to 17 min.", "r²SCAN+rVV10 relaxation, 5 runs (spin-polarised): from 44 s (13 atoms, 5×5×5 k-mesh, 6 steps) to 11 min (52 atoms, 84 k-points, 9 steps) on 16 vCPUs, summing to 16 min.", "r²SCAN+rVV10 single point with band energies (13 atoms, 336 k-points, bands at 206 k-points, spin-polarised): 90 s on 16 vCPUs (AMD EPYC).", "r²SCAN+rVV10 single point with density of states (13 atoms, 4×4×4 k-mesh, 8×8×8 k-mesh for the density of states, spin-polarised): 27 s on 16 vCPUs (AMD EPYC).", "r²SCAN+rVV10+SOC single point with density of states (13 atoms, 4×4×4 k-mesh, 8×8×8 k-mesh for the density of states): 2.0 min on 16 vCPUs (AMD EPYC).", "Together these used 9.7 vCPU-hours."]}}